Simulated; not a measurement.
{"property": "XPS core-level shifts at a defect", "host": "β-Si₃N₄", "formula": "Si3N4", "space_group": "P6_3/m", "defect": "an interstitial Rh", "symbol": "Rh_i(-1)", "charge": -1, "series": ["Core-level shifts of the host's atoms around an interstitial guest in β-Si₃N₄"], "method": "Every value is calculated by DFT, and not measured, in the plane-wave PAW program VASP 6.6.1. The cell has 168 sites, on a lattice from r²SCAN in our DFT code, with one mean-value k-point, a cutoff of 410 eV and the PAW files N, Rh_pv and Si_GW. The start is the lowest state of this charge in an earlier search of many sites, shapes and spins, in r²SCAN and HSE06. Its relaxation is in the meta-GGA r²SCAN, as a closed shell. That state's bonds, charges and core levels are used to choose at most three atoms, within 5.5 Å of the defect. On that structure, r²SCAN, the screened hybrid HSE06 and the GGA PBEsol give each one's binding energy as the difference of two total energies (ΔSCF), without and with a whole core hole. Its electron leaves the cell, the valence electrons relax, and the atoms and the other core electrons are held. The hole has no spin, and there is no spin–orbit coupling. Such an energy holds a constant of the PAW file, so only its shift is given, from a reference in the same supercell. Our own code aligns each cell with the perfect one by its far atoms' core levels, and takes out the potential of a charged defect's images, as Kumagai and Oba's point charges (Phys. Rev. B 89, 195205) in the crystal's calculated static permittivity. Bader charges are from critic2, with the smooth valence density summed in the whole density's basins, so they can differ from all-electron ones. The warm-ups start from neutral atoms' density, which in a charged cell draws a harmless warning from VASP's mixer (BRMIX).", "definitions": "A positive shift is to a higher binding energy. It's that between two peaks of one sample, with one Fermi level, in the limit of few defects. A defect that moves the Fermi level also moves all the peaks together, which isn't counted. A charged defect's own potential is counted, with no screening by free carriers or by a nearby defect of the other sign. The initial-state part is from the Kohn–Sham core level in the ground state, and the screening part is the rest, which is negative where the electrons screen the hole better than at the reference. The final state is the one that an SCF with a closed shell reached, and there are no satellites, widths or intensities. Few atoms lie beside a dilute defect, so a shift doesn't show that its peak could be seen. A small v is a vacancy.", "lab_check": "This method missed its lab check, whose mark was a mean miss of 25%. On 36 shifts of a host's atom with one or two known bonds changed, r²SCAN's mean miss was 0.63 eV, or 56% of the measured shifts' mean size (59% in HSE06 and 52% in PBEsol). Of the 34 that were measured at 0.3 eV or more, it gave 33 the right sign and 1 almost no shift, but it gave the smaller shift of Si–H in silicon the wrong sign. All are lines of O, C, Si, Ge or As, so no metal's line was checked, and none was measured at a lone defect in a bulk crystal. They are of the same bond at a surface, at an interface or in a film, where its strain, screening and charge differ. Our shift was too large in 13 of the 14 where our defect was charged (mostly O–H), and too small in 15 of the 22 where it was neutral. On 6 shifts between two forms of a guest, mostly in heavily doped or implanted samples, r²SCAN's mean miss was 2.55 eV (89%), with every sign right. Most of that miss is from two shifts in SiO₂ between forms of opposite charge, which it made about 2.5 times too large.", "known_error": "In our tests in r²SCAN, a cell about twice as large moved 35 shifts at 16 charged defects by a mean 0.02 eV (1.5% of their mean size) and at most 0.08, and 12 shifts at 6 neutral ones by a mean 0.04 eV (6%) and at most 0.15, at a deep defect in silicon. A cutoff of 600 eV with harder PAW files for the light elements moved 20 shifts by a mean 0.01 eV (0.7%). Like atoms' core levels in the perfect cells differ by up to 0.04 eV, and mostly by under 0.01, so a shift of under 0.1 eV means little. Searching 47 defects again, with three times the random moves, found a state that was over 0.1 eV lower at 5 of their 154 stable charges (3%), all in oxides.", "notes": ["A list of an atom's neighbours stops at twelve or fourteen, and may skip mere contacts, so more atoms can lie within its range of lengths.", "Rh's own line isn't given, as this defect is the reference for Rh's other forms in this crystal.", "In our tests on a few gas molecules, the frozen core of this PAW file for Si made Si 2p shifts about 10% larger than all-electron ΔSCF's in PySCF with bonds to F or Cl, and about 20% with bonds to O."], "lines": [{"line": "N 1s", "atom": "N2", "which": "the N whose bonds the defect changes most, or one of several such, which is on or near a site of its own, 2.4 Å from the nearest part of the defect", "neighbours_in_r²SCAN": "3 Si at 1.74 to 1.76 Å and 1 Rh at 2.35 Å", "Bader_charge_in_r²SCAN_e": -2.29, "against": "the line of N on the same kind of site in the perfect crystal", "shift_eV": {"r²SCAN": -0.3, "HSE06": -0.28, "PBEsol": -0.25}, "shift_from_the_mean_line_of_all_its_sites_eV": {"r²SCAN": -0.2, "HSE06": -0.18, "PBEsol": -0.15}, "agreement_between_methods": "The three methods agree on the sign. They span 0.05 eV, or 18% of their mean size.", "parts_in_r²SCAN_eV": {"initial_state": 0.05, "screening": -0.35}, "alignment_and_images_included_in_r²SCAN_eV": -0.27, "reference_sites_in_r²SCAN": [{"is_this_atom's": true, "share": 0.75, "neighbours": "3 Si at 1.73 to 1.74 Å", "Bader_charge_e": -2.31, "shift_from_the_mean_eV": 0.1}, {"share": 0.25, "neighbours": "3 Si at 1.73 Å", "Bader_charge_e": -2.31, "shift_from_the_mean_eV": -0.3}]}, {"line": "Si 2p", "atom": "Si4", "which": "the Si whose bonds the defect changes most, or one of several such, which is on or near a site of its own, 2.5 Å from the nearest part of the defect", "neighbours_in_r²SCAN": "4 N at 1.76 to 1.81 Å and 1 Rh at 2.46 Å", "Bader_charge_in_r²SCAN_e": 2.95, "against": "the line of Si in the perfect crystal", "shift_eV": {"r²SCAN": -0.97, "HSE06": -0.94, "PBEsol": -0.88}, "agreement_between_methods": "The three methods agree on the sign. They span 0.09 eV, or 10% of their mean size.", "parts_in_r²SCAN_eV": {"initial_state": -0.62, "screening": -0.35}, "alignment_and_images_included_in_r²SCAN_eV": -0.27, "reference_sites_in_r²SCAN": [{"neighbours": "4 N at 1.73 to 1.74 Å", "Bader_charge_e": 3.08}]}, {"line": "N 1s", "atom": "N8", "which": "of the N at and around the defect, the one with the largest initial-state shift, which is on or near a site of its own, 2.9 Å from the nearest part of the defect", "neighbours_in_r²SCAN": "3 Si at 1.71 to 1.76 Å", "Bader_charge_in_r²SCAN_e": -2.31, "against": "the line of N on the same kind of site in the perfect crystal", "shift_eV": {"r²SCAN": -0.9, "HSE06": -0.9, "PBEsol": -0.84}, "shift_from_the_mean_line_of_all_its_sites_eV": {"r²SCAN": -0.8, "HSE06": -0.8, "PBEsol": -0.75}, "agreement_between_methods": "The three methods agree on the sign. They span 0.06 eV, or 7% of their mean size.", "parts_in_r²SCAN_eV": {"initial_state": -0.65, "screening": -0.25}, "alignment_and_images_included_in_r²SCAN_eV": -0.27, "reference_sites_in_r²SCAN": [{"is_this_atom's": true, "share": 0.75, "neighbours": "3 Si at 1.73 to 1.74 Å", "Bader_charge_e": -2.31, "shift_from_the_mean_eV": 0.1}, {"share": 0.25, "neighbours": "3 Si at 1.73 Å", "Bader_charge_e": -2.31, "shift_from_the_mean_eV": -0.3}]}], "structure_in_r²SCAN": {"shape": "One Rh lies between the sites, with 9 N at 2.35 to 2.96 Å and 3 Si at 2.46 to 2.73 Å.", "largest_force_eV_per_Å": 0.02, "triplet_above_the_closed_shell_at_this_structure_and_k_point_eV": 2.02, "nearest_and_most_shifted_atoms": {"columns": "atom, x, y and z (Å from the defect's middle), Bader charge (e), and initial-state shift (eV; N 1s and Si 2p) from its own site in the perfect crystal, or for one of the defect's own atoms from its reference", "rows": ["Rh1 0.000 0.000 0.000 -0.42 –", "N2 2.346 -0.162 0.000 -2.29 +0.05", "N3 -1.501 -1.904 0.000 -2.29 -0.15", "Si4 0.182 -2.455 0.001 +2.95 -0.62", "N5 -1.072 2.268 0.000 -2.31 -0.07", "Si6 2.045 1.571 0.001 +2.99 -0.47", "Si7 -2.453 1.191 0.001 +3.03 -0.37", "N8 1.041 -2.227 -1.523 -2.31 -0.65", "N9 1.040 -2.227 1.524 -2.31 -0.65", "N10 1.350 2.148 -1.500 -2.31 -0.52", "N11 1.350 2.149 1.502 -2.31 -0.52", "N12 -2.544 0.281 -1.486 -2.32 -0.42", "N13 -2.544 0.282 1.487 -2.32 -0.42", "Si14 2.337 -1.088 1.477 +3.07 -0.43", "Si15 2.338 -1.088 -1.477 +3.07 -0.43", "Si16 -2.285 -1.433 1.469 +3.08 -0.40", "Si17 0.149 -2.622 -2.926 +3.08 -0.50", "Si18 0.150 -2.624 2.928 +3.08 -0.50", "N19 -0.064 -4.244 0.001 -2.30 -0.58"]}, "primitive_cell_Å": ["0.0000 0.0000 -2.9061", "3.8027 -6.5865 0.0000", "-7.6055 0.0000 0.0000"], "supercell_matrix": [[0, 2, 1], [0, 1, -1], [-4, -1, 0]], "nearest_image_Å": 13.2}, "run_times": ["r²SCAN relaxation in VASP, with core levels and a triplet's single point (169 atoms): 783 s on 16 vCPUs (AMD EPYC).", "r²SCAN relaxation of the perfect cell in VASP, with core levels and Bader charges (168 atoms): 447 s on 16 vCPUs (AMD EPYC).", "r²SCAN single point in VASP, and its Bader charges in critic2, 2 runs (168 to 169 atoms): 225 to 265 s each on 16 vCPUs (AMD EPYC).", "r²SCAN single points without a core hole and with each, in VASP, from a semilocal warm-up, 3 runs (168 to 169 atoms): 382 to 1,133 s each on 16 vCPUs (AMD EPYC, Intel Xeon).", "HSE06 single point without a core hole, in VASP, from a semilocal warm-up, 2 runs (168 to 169 atoms): 684 to 859 s each on 16 vCPUs (Intel Xeon).", "HSE06 single point with a core hole, in VASP, from a semilocal warm-up, 6 runs (168 to 169 atoms): 758 to 1,256 s each on 16 vCPUs (AMD EPYC, Intel Xeon).", "PBEsol single points without a core hole and with each, in VASP, from a semilocal warm-up, 3 runs (168 to 169 atoms): 148 to 391 s each on 16 vCPUs (AMD EPYC, Intel Xeon).", "PBEsol single point without a core hole, in VASP, from a semilocal warm-up (168 atoms): 168 s on 16 vCPUs (AMD EPYC)."]}